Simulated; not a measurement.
{"formula": "CdGa4Sb4S", "space_group": "R3m", "property": "infrared spectrum", "method": {"name": "r²SCAN+rVV10, from the harmonic vibrations at Γ and the Born charges, with the response to a field in r²SCAN", "program": "dft", "known_error": "In our tests of r²SCAN on 200 measured infrared and Raman lines of 41 crystals, half of the frequencies were within 1.6% and nine in ten within 7%, soft ones worst, but no intensity was compared with a measurement."}, "notes": ["By symmetry, the optical modes are 9A1 + 9E, seen in both Raman and infrared spectra.", "The lines are at their harmonic, transverse frequencies. Stability away from Γ wasn't calculated. Only some are described one by one, mostly the strongest. Intensities are areas, averaged over directions and for a mole of the formula as it's written. A relative one has the largest as 100. Brackets give the direction of the field that is absorbed. Only the main shares of the kinetic energy are given. A line with no motion named may still stretch bonds.", "The remaining notes are on the crystal's structure and ground state.", "The ground state's two gaps alone don't show whether spin–orbit coupling has inverted the bands.", "With spin–orbit coupling a gap in r²SCAN+rVV10 is usually too narrow, unless the bands are inverted, so it needn't be nearer the real one than the gap without."], "caution": "Some of these results are doubtful; see the notes after them.", "values": {"infrared_active_lines": 18, "strongest_line_cm-1": null}, "structure": {"cell": {"a": 4.289, "c": 52.384}, "sites": [["Cd", "3a", 0, 0, 0], ["Ga", "3a", 0, 0, 0.1961], ["Ga", "3a", 0, 0, 0.3946], ["Ga", "3a", 0, 0, 0.5969], ["Ga", "3a", 0, 0, 0.7952], ["Sb", "3a", 0, 0, 0.1455], ["Sb", "3a", 0, 0, 0.5463], ["Sb", "3a", 0, 0, 0.7446], ["Sb", "3a", 0, 0, 0.9471], ["S", "3a", 0, 0, 0.3505]], "relaxed_in": "r²SCAN+rVV10", "starting_structure": "a calculated one, made by putting other elements into a structure from the Materials Project or the Crystallography Open Database and relaxing it with the learned potential PET-OMat"}, "ground_state": {"method": "r²SCAN+rVV10", "program": "dft", "energy_above_hull_meV_per_atom": 8, "magnetic_order": "none"}, "notes_on_the_results": {"notes": ["The response to a field didn't converge with the k-points. The DFT code puts the error of ε∞ at 4.8. So the spectrum's numbers are only as calculated, and none but the number of lines counts as a value.", "Of the other modes, the infrared spectrum allows those at 36, 43, 45, 79, 88, 162, 210 and 224 cm⁻¹.", "The second strongest line, at 232 cm⁻¹, is 82% as strong as the strongest, so a small error could make them change places.", "The Born charges, as means over directions and each element's atoms, are 2.35 for Cd, 1.79 for Ga, −1.61 for Sb and −3.10 for S.", "The highest longitudinal wave lies at 350 cm⁻¹.", "Spin–orbit coupling more than halves the gap in r²SCAN+rVV10, so these values, which leave it out, may be far off.", "The remaining notes are on the crystal's structure and ground state.", "In r²SCAN+rVV10, a gap as narrow as this crystal's is often half the real one, or less."]}, "run_times": {"this_property": ["r²SCAN+rVV10 finite-difference Γ-point phonons with their ground state (10 atoms, 169 k-points): 6.0 min on 16 vCPUs (AMD EPYC).", "r²SCAN DFPT permittivity and Born charges with their ground state, 2 runs (10 atoms): 8.1 min (169 k-points, 1,176-point k-mesh for the field's response in a reduced basis) and 13 min (675 k-points, 1,280-point k-mesh for the field's response in a reduced basis) on 32 vCPUs.", "Together these used 13 vCPU-hours."]}}